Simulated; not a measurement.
{"formula": "TcBr3", "space_group": "P6_3/mcm", "property": "magnetic ground state among collinear orders", "method": {"name": "r²SCAN+rVV10", "program": "dft", "known_error": "On insulators without a U in our tests, it told rightly whether a magnet has a net moment or is an antiferromagnet in 124 of 135, missed measured ordered moments by 0.4 μB on average, and gave an order to 9 of 22 that really have none. Its competing phases and elements may have used any of our builds. Put on one zero, their energies agreed within 0.13 meV per atom in nine of ten, but about one magnetic run in fifty ended in another state."}, "notes": ["The moments are spins alone, and a site's is that within a sphere whose radius is about 0.4 of its atom's shortest bond. That holds only a third to three quarters of a 4d or 5d ion's spin.", "A real form can lie above another if it is made at high pressure or temperature. DFT can also misrank two forms, as r²SCAN puts rutile above anatase, and hcp Co above bcc.", "Without a U, the gap in r²SCAN+rVV10 of a compound with moments on an open d shell can be several times too narrow."], "caution": "Some of these results are doubtful; see the notes after them.", "values": {"magnetic_order": "antiferromagnetic", "kind_of_order_is_decided_in_this_method": true, "net_moment_μB_per_formula_unit": 0.0, "site_moments_μB": {"Tc": [1.46, -1.46], "Br": [0.05, -0.05, 0.0]}, "list_of_orders_from_another_structure_or_filling": [{"order": "the ground state's order (spins opposed in half of the Tc–Tc pairs at 3.02 Å and 2/3 at 6.45 Å)", "energy_meV_per_magnetic_atom": -73}, {"order": "spins opposed in half of the Tc–Tc pairs at 3.02 Å and 1/3 at 6.45 Å", "energy_meV_per_magnetic_atom": -72}, {"order": "spins opposed in all of the Tc–Tc pairs at 3.02 Å and 2/3 at 6.45 Å", "energy_meV_per_magnetic_atom": -56}, {"order": "spins opposed in none of the Tc–Tc pairs at 3.02 Å and 2/3 at 6.45 Å", "energy_meV_per_magnetic_atom": -50}, {"order": "parallel spins (1.1 μB on Tc)", "energy_meV_per_magnetic_atom": 0}]}, "structure": {"cell": {"a": 6.457, "c": 6.133}, "sites": [["Tc", "2b", 0, 0, 0], ["Br", "6g", 0.3132, 0, 0.25]], "relaxed_in": "r²SCAN+rVV10", "starting_structure": "a calculated one from the Materials Project"}, "ground_state": {"method": "r²SCAN+rVV10", "program": "dft", "energy_above_hull_meV_per_atom": 37}, "notes_on_the_results": {"notes": ["By their coarse meshes of k-points, the list's energies can be several meV off.", "Another structure of this formula, one built by analogy with a form of TcCl₃, in space group R-3m, lies 27 meV per atom below the crystal.", "Spins are opposed in half of the Tc–Tc pairs at 3.07 Å. The spins form (101) layers 2.1 Å apart, two up and two down.", "This is the lowest state found from 12 collinear starts. The list's distances and energies, per Tc, are from rougher runs with fewer k-points, on the structure to which parallel spins first relaxed. With the two compared states relaxed and with the full k-points, this state lies 13.7 meV per Tc below parallel spins. The list leaves out further states, from −25 up.", "Parallel spins gain 39 meV per Tc on leaving the crystal's symmetry, under which the electrons share a degenerate level's orbitals equally. That comes from filling some of those orbitals rather than others, together with the distortion, and mostly from the filling if the atoms hardly move. The comparison of the orders allows for it.", "In its magnetic order, a distortion strains the crystal by up to 0.5% and shifts atoms by up to 0.05 Å, which is averaged out in the structure that is given. Before that averaging, Tc has 6 Br at 2.52 to 2.56 Å.", "The list is from before parallel spins gained 39 meV per Tc, so its differences hold much of that gain, and aren't couplings of the spins."]}}